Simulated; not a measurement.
{"formula": "Na2BeB2O5", "space_group": "C2/c", "property": "point defect", "of": {"defect": "O vacancy", "site": ["O", "8f", 0.1559, 0.3277, 0.6588]}, "method": {"name": "HSE06 supercell at one k-point, with the atoms held where r²SCAN left them after a search in PBEsol, and corrected for its size", "program": "VASP 6.6.1, with our DFT code for the band gap and the permittivities, and pydefect 0.10.1 for the correction", "known_error": "Seven anion vacancies' levels were 0.5 eV from measured ones on average."}, "notes": ["Charges from +2 to 0 were calculated, in a supercell of 80 atoms whose images lie 9.7 Å apart. There, at one mean-value k-point, away from Γ, VASP relaxed nine defect structures with PBEsol, and then, with r²SCAN, the best at each charge that the defect held. A relaxation stops, often at its first step in the second functional, once it is predicted to gain under 4 meV more in the first or 8 meV in the second, and that gain is counted. One that runs out of steps may have up to 50 meV left. The size correction (after Kumagai and Oba) uses a static permittivity of 4.6 to 6.1 by axis. Of three sites it is on the one that is lowest at a charge of +2, by 0.10 and 0.26 eV in PBEsol. Its other charges were started only there, and on another site its levels may differ.", "The remaining notes are on the crystal's structure and ground state.", "The gap in r²SCAN is typically 20 to 30% too narrow, by our tests."], "caution": "Some of these results are doubtful; see the notes after them.", "structure": {"cell": {"a": 5.782, "b": 8.143, "c": 8.868, "beta": 100.28}, "sites": [["Na", "8f", 0.0148, 0.1948, 0.0749], ["Be", "4e", 0, 0.7904, 0.25], ["B", "8f", 0.1652, 0.4928, 0.6768], ["O", "4e", 0, 0.4267, 0.25], ["O", "8f", 0.1559, 0.3277, 0.6588], ["O", "8f", 0.1697, 0.0888, 0.8722]], "relaxed_in": "r²SCAN", "starting_structure": "a measured one from the Crystallography Open Database"}, "values": {"host_band_gap_eV": 6.76, "stable_charges": [2, 1, 0], "further_charges_may_be_stable": true, "transition_levels": [{"charges": "+2/+1", "above_valence_band_eV": 2.76, "below_conduction_band_eV": 4.0}, {"charges": "+1/0", "above_valence_band_eV": 3.43, "below_conduction_band_eV": 3.33}]}, "ground_state": {"method": "r²SCAN", "program": "our DFT code", "energy_above_hull_meV_per_atom": 0, "magnetic_order": "none"}, "notes_on_the_results": {"notes": ["VASP then ran HSE06 on three of the defect's structures and on the perfect cell, with the atoms held. Those are the states that were stable in r²SCAN or might become so, and the hybrid hasn't tested any other charge. The valence-band top is the perfect cell's highest level, moved by r²SCAN's step from its k-point to the true top, and the gap of 6.8 eV is HSE06's by our DFT code.", "As the Fermi level rises through the gap, the defect's charge goes from +2 to +1, then 0. (+2/+1) lies 2.76 eV above the valence-band top and 4.00 eV below the conduction-band bottom. (+1/0) lies 3.43 eV above the valence-band top and 3.33 eV below the conduction-band bottom. No negative state was found to be stable in the gap.", "Counting from the valence-band top, the study from r²SCAN's energies, in the same gap, has (+2/+1) at 2.66 eV; (+1/0) at 3.49 eV.", "At a charge of +2, its nearest B (at first 1.35 Å away) moves about 0.55 Å outwards, and its nearest Be (at first 1.63 Å away) moves about 0.5 Å outwards. At a charge of +1, with one unpaired electron and 57% of the atoms' spin on one B, its nearest B (at first 1.35 Å away) moves by under 0.05 Å on average, and its nearest Be (at first 1.63 Å away) moves about 0.35 Å outwards. At a charge of 0, its nearest B (at first 1.35 Å away) moves about 0.2 Å inwards, and its nearest Be (at first 1.63 Å away) moves about 0.05 Å inwards.", "No run was made at a negative charge, since the search stops where PBEsol shows no level of the defect's own for more electrons, so such a state isn't ruled out.", "HSE06 often makes so wide a gap too narrow, by a few tenths of an eV or, in the widest, by over 2 eV, so levels may lie further from one edge or both than is given, and one just inside the true gap may be missed."]}, "run_times": {"this_property": ["Our DFT code, r²SCAN single point (20 atoms, 42 k-points): 16 s on 4 vCPUs (Intel Xeon).", "Our DFT code, HSE06 single point with band energies (20 atoms, 30 k-points, bands at 2 k-points): 78 s on 16 vCPUs (Intel Xeon).", "Our DFT code, r²SCAN single point with band energies (20 atoms, 108 k-points, bands at 4 k-points): 22 s on 4 vCPUs (Intel Xeon).", "Our DFT code, r²SCAN DFPT Γ-point phonons, permittivity and Born charges with their ground state (20 atoms, 42 k-points, further k-points of its own for the field's response): 41 s on 16 vCPUs (Intel Xeon).", "pydefect, finite-size charge corrections, 10 runs: 2 to 3 s each on 4 vCPUs, summing to 24 s.", "Its runs, timed or not, include those on the perfect crystal, and the semilocal search for the defect's structures."]}}